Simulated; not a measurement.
{"series": "Reduction of V(V) with 1 × L, at a net charge of −1, to V(IV), with no proton", "what_changes": "the ligand L", "about": "These values are gathered from the members' own records, and the series may have further members that aren't given here. A pair of members is compared in the methods that have both. The methods disagree on it if two put it in opposite orders, each by more than any stated margin, and it's otherwise too close to tell if one is within that margin. Signs are counted likewise. A percentage is null where the mean size is within the margin. Agreement between methods doesn't show that they're right.", "quantities": [{"quantity": "standard potential against the hydrogen electrode, in V, with 12 outer waters", "methods_and_checks": ["Single points in def2-TZVPD and SMD water, with any CCSD(T) in a local approximation (DLPNO) and near its basis limit, on B3LYP-D4's structures and vibrations of the lowest forms that a learned potential proposed, at 25 °C. Any CCSD(T) has ωB97M-V's outer waters. All methods share their arrangements, which scatter by about 6 kJ/mol a solute, so small differences between members may be chance. Against 76 potentials that were measured, or follow from measured constants, ωB97M-V's values with 12 outer waters were 0.20 V off on average (34% of their mean size), with a mean error of +0.12. The other methods' average misses were: PBE0-D3(BJ) 0.19, r²SCAN-D4 0.31, CCSD(T) 0.08 (on 12). Between like-charged cases that differ only in the ion or the ligand, the 104 changes were off by 35% of their measured mean size, and 96% of the 83 of 0.2 V or more had the right sign. Within one oxidation state, the 46 changes were off by 14% of their measured mean size, and 100% of the 35 of 0.2 V or more had the right sign. The check of ωB97M-V, whose marks were 0.3 V, 50% and 85%, was passed."], "members": [{"member": "chloride", "note": "[VO₂Cl(OH)]⁻ + H₂O + e⁻ ⇌ [VOCl(OH)₃]²⁻.", "ωB97M-V": 0.28, "PBE0-D3(BJ)": 0.1, "r²SCAN-D4": -0.39}, {"member": "fluoride", "note": "[VO₂F(OH)]⁻ + H₂O + e⁻ ⇌ [VOF(OH)₃]²⁻.", "ωB97M-V": 0.26, "PBE0-D3(BJ)": 0.04, "r²SCAN-D4": -0.31}], "agreement": {"margin": 0.05, "all methods": {"on_each_member's_sign": {"agree": 0, "disagree": 2}, "on_each_pair's_order": {"agree": 0, "disagree": 1}}, "PBE0-D3(BJ) against ωB97M-V": {"on_each_member's_sign": {"agree": 1, "disagree": 0, "too_close_to_tell": 1}, "on_each_pair's_order": {"agree": 0, "disagree": 0, "too_close_to_tell": 1}, "mean_difference": -0.2, "mean_absolute_difference_as_percent_of_the_mean_size": 74.1, "mean_absolute_difference_in_changes_between_members_as_percent_of_their_mean_size": null}, "r²SCAN-D4 against ωB97M-V": {"on_each_member's_sign": {"agree": 0, "disagree": 2}, "on_each_pair's_order": {"agree": 0, "disagree": 0, "too_close_to_tell": 1}, "mean_difference": -0.62, "mean_absolute_difference_as_percent_of_the_mean_size": 229.6, "mean_absolute_difference_in_changes_between_members_as_percent_of_their_mean_size": null}}}, {"quantity": "standard potential against the hydrogen electrode, in V, with no outer waters", "methods_and_checks": ["Single points in def2-TZVPD and SMD water, with any CCSD(T) in a local approximation (DLPNO) and near its basis limit, on B3LYP-D4's structures and vibrations of the lowest forms that a learned potential proposed, at 25 °C. Each species' form was chosen by ωB97M-V, allowing for outer waters, and so needn't be its lowest without them, or in another method. Against 76 potentials that were measured, or follow from measured constants, ωB97M-V's values with no outer waters were 0.47 V off on average (83% of their mean size), with a mean error of +0.43. The other methods' average misses were: PBE0-D3(BJ) 0.36, r²SCAN-D4 0.27, LC-ωPBE-D3(BJ) 0.44, CCSD(T) 0.29 (on 12). Between like-charged cases that differ only in the ion or the ligand, the 104 changes were off by 29% of their measured mean size, and 99% of the 83 of 0.2 V or more had the right sign. Within one oxidation state, the 46 changes were off by 18% of their measured mean size, and 100% of the 35 of 0.2 V or more had the right sign. The check of ωB97M-V, whose marks were 0.3 V, 50% and 85%, was missed."], "members": [{"member": "chloride", "note": "[VO₂Cl(OH)]⁻ + H₂O + e⁻ ⇌ [VOCl(OH)₃]²⁻.", "ωB97M-V": -0.02, "PBE0-D3(BJ)": -0.37, "r²SCAN-D4": -0.76, "LC-ωPBE-D3(BJ)": -0.24}, {"member": "fluoride", "note": "[VO₂F(OH)]⁻ + H₂O + e⁻ ⇌ [VOF(OH)₃]²⁻.", "ωB97M-V": -0.22, "PBE0-D3(BJ)": -0.58, "r²SCAN-D4": -0.97, "LC-ωPBE-D3(BJ)": -0.45}], "agreement": {"margin": 0.05, "all methods": {"on_each_member's_sign": {"agree": 1, "disagree": 0, "too_close_to_tell": 1}, "on_each_pair's_order": {"agree": 1, "disagree": 0}}, "PBE0-D3(BJ) against ωB97M-V": {"on_each_member's_sign": {"agree": 1, "disagree": 0, "too_close_to_tell": 1}, "on_each_pair's_order": {"agree": 1, "disagree": 0}, "mean_difference": -0.355, "mean_absolute_difference_as_percent_of_the_mean_size": 295.8, "mean_absolute_difference_in_changes_between_members_as_percent_of_their_mean_size": 5.0}, "r²SCAN-D4 against ωB97M-V": {"on_each_member's_sign": {"agree": 1, "disagree": 0, "too_close_to_tell": 1}, "on_each_pair's_order": {"agree": 1, "disagree": 0}, "mean_difference": -0.745, "mean_absolute_difference_as_percent_of_the_mean_size": 620.8, "mean_absolute_difference_in_changes_between_members_as_percent_of_their_mean_size": 5.0}, "LC-ωPBE-D3(BJ) against ωB97M-V": {"on_each_member's_sign": {"agree": 1, "disagree": 0, "too_close_to_tell": 1}, "on_each_pair's_order": {"agree": 1, "disagree": 0}, "mean_difference": -0.225, "mean_absolute_difference_as_percent_of_the_mean_size": 187.5, "mean_absolute_difference_in_changes_between_members_as_percent_of_their_mean_size": 5.0}}}]}